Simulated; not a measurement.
{"formula": "CuIrF6", "space_group": "P-1", "property": "surface energy and band edges", "of": {"face": "(1 0 -1)", "termination": "half a plane of F, with 2 F at 1.26 Å, CuIr at 1.80 Å, 2 F at 2.35 Å, 2 F at 3.58 Å, 2 F at 4.81 Å, CuIr at 5.35 Å, 2 F at 5.90 Å, 2 F at 7.13 Å, 2 F at 8.36 Å, CuIr at 8.91 Å, 2 F at 9.45 Å and 2 F at 10.69 Å beneath it as cut"}, "method": {"name": "r²SCAN on a slab, with HSE06 for the band edges that are marked so", "program": "dft", "known_error": "Magnets with a gap are untested, and on ten faces of other crystals ionisation energies were on average 0.8 eV too low in r²SCAN and 0.4 eV off in HSE06, and up to 1.7 and 1.1 too low."}, "notes": ["The slab was started in the crystal's magnetic order, and no other was tried at the face.", "The moments are sizes, for each element's outermost atoms, however deep those lie. Each is within a sphere whose radius is about 0.4 of its atom's shortest bond, so a change in that bond at the face changes the value by that alone.", "The cut leaves half of one plane on each side, and a face that ends in a whole plane can have very different values.", "The cut breaks 7.3 Cu–F (1.91 Å) bonds per nm², for the two new faces together.", "The slab's atoms weren't shaken in DFT, so any distortion that orders the orbitals at the face may have been missed. In our tests with a U on six faces whose ions have a choice of orbitals, shaking lowered two surface energies, by 12 and 23%.", "The slab is bare and stoichiometric. A learned potential (PET-OMat) chose its cut and starting positions, from which r²SCAN relaxed it, with its middle held. A reconstruction may have been missed.", "The values leave out spin–orbit coupling.", "The remaining notes are on the crystal's structure and ground state.", "The magnetic orders were compared without spin–orbit coupling, which is strong on Ir, and can change which is lowest.", "r²SCAN can choose the wrong magnetic order, or give one to a crystal that really has none."], "caution": "The crystal's structure or ground state is in some doubt; see the notes after the results.", "structure": {"cell": {"a": 4.848, "b": 4.959, "c": 5.358, "alpha": 62.77, "beta": 88.93, "gamma": 61.37}, "sites": [["Cu", "1a", 0, 0, 0], ["Ir", "1f", 0.5, 0, 0.5], ["F", "2i", 0.1099, 0.1411, 0.2586], ["F", "2i", 0.2461, 0.1533, 0.7529], ["F", "2i", 0.4194, 0.4725, 0.2614]], "relaxed_in": "r²SCAN", "starting_structure": "a calculated one, made by putting other elements into a structure from the Materials Project or the Crystallography Open Database and relaxing it with the learned potential PET-OMat", "slab": {"atoms": 64, "thickness_A": 28.4, "surface_cell": {"a": 4.96, "b": 5.52, "gamma": 91.9}}}, "values": {"surface_energy_J_per_m2": 0.33, "ionisation_energy_eV": 7.36, "electron_affinity_eV": 7.07, "ionisation_energy_hse06_eV": 8.58, "electron_affinity_hse06_eV": 6.51, "gap_at_face_eV": 0.29, "tensile_surface_stress_averaged_over_directions_N_per_m": 1.4, "outer_atoms_move_out_from_slab_middle_A": {"F": 0.09}, "moment_within_spheres_of_topmost_atoms_μB": {"Cu": 0.69, "Ir": 0.53}, "their_moment_within_spheres_in_the_crystal_μB": {"Cu": 0.75, "Ir": 0.53}}, "ground_state": {"method": "r²SCAN", "program": "dft", "energy_above_hull_meV_per_atom": 0, "magnetic_order": "ferromagnetic"}, "notes_on_the_results": {"notes": ["The remaining notes are on the crystal's structure and ground state.", "The crystal's relaxation began in space group R-3 with 8 atoms in the primitive cell, and didn't keep that symmetry.", "Without a U, the gap in r²SCAN of a compound with moments on an open d shell can be several times too narrow."]}, "run_times": {"this_property": ["The learned potential PET-OMat, first guess at the structure, which DFT may not use (32 atoms): 13 s on 4 vCPUs (AMD EPYC).", "The learned potential PET-OMat, screening and relaxations of candidate slabs, 4 runs: from 58 s (at most 96 atoms, 1 face) to 6.0 min (at most 96 atoms, 9 faces) on 16 vCPUs, summing to 14 min.", "r²SCAN relaxation in a fixed cell, 7 runs (spin-polarised, cell with vacuum): from 72 s (32 atoms, 20 k-points, 8 steps) to 17 min (160 atoms, 15 k-points, 6 steps) on 16 vCPUs (Intel Xeon), summing to 48 min.", "r²SCAN single point, 13 runs (spin-polarised): from 38 s (32 atoms, 12 k-points, cell with vacuum) to 20 min (160 atoms, 32 k-points, cell with vacuum) on 16 vCPUs (Intel Xeon), summing to 57 min.", "r²SCAN single point with band energies, 4 runs (spin-polarised): from 13 s (8 atoms, 6×6×6 k-mesh, bands at 1 k-point) to 22 min (160 atoms, 32 k-points, bands at 17 k-points, cell with vacuum) on 16 vCPUs (Intel Xeon), summing to 42 min.", "r²SCAN single point with band energies (8 atoms, 80 k-points, bands at 1 k-point, spin-polarised): 12 s on 4 vCPUs (Intel Xeon).", "HSE06 single point with band energies (8 atoms, 80 k-points, bands at 6 k-points, spin-polarised): 50 s on 16 vCPUs (Intel Xeon).", "HSE06 single point, 2 runs (96 atoms, 6 k-points, spin-polarised, cell with vacuum): 19 to 26 min each on 32 vCPUs (Intel Xeon).", "HSE06 single point (32 atoms, 12 k-points, spin-polarised, cell with vacuum): 5.0 min on 16 vCPUs (Intel Xeon).", "Together these used 68 vCPU-hours.", "These runs were for 3 cuts of its faces together."]}}